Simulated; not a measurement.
{"material": "amorphous Al₅₇Si₂₀B₁₆Sr₇ oxide", "nominal_atomic_percent": {"Al": 22.22, "B": 6.24, "O": 61.01, "Si": 7.8, "Sr": 2.73}, "how_its_cells_were_made": "The learned potential PET-MAD-S 1.6 cooled 6 melts of about 100 atoms (starting temperature 3700 to 4500 K) at 100 to 120 K/ps, with its pressure corrected to DFT's, to 45% of their starting temperature, and then to 300 K in a few ps. VASP, in r²SCAN+rVV10 without spin, then relaxed each glass's atoms and volume at 0 K. Springs kept the hot anions from pairing. So fast a quench leaves more disorder than a real glass has, and the composition may really crystallise or unmix.", "cell": "Number 1 of 6. One cell's values scatter about the glass's.", "atoms_in_the_cell": {"Al": 22, "B": 6, "O": 61, "Si": 8, "Sr": 3}, "structure": {"method": "A learned potential's quench, last relaxed in r²SCAN+rVV10 by our DFT code.", "cubic_cell_side_angstrom": 10.69, "positions_angstrom": {"Al": [[4.82, 7.46, 1.37], [9.36, 1.17, 7.57], [7.29, 9.65, 8.35], [2.94, 4.04, 8.48], [2.33, 0.27, 10.52], [2.67, 4.83, 4.89], [9.8, 6.54, 7.31], [7.24, 7.91, 5.76], [3.42, 10.16, 4.86], [1.08, 3.43, 0.28], [10.37, 3.85, 8.6], [4.24, 4.81, 0.52], [1.83, 7.69, 5.69], [5.63, 9.43, 3.51], [4.29, 0.55, 2.04], [4.78, 7.17, 4.48], [9.2, 3.45, 1.09], [7.47, 1.02, 2.3], [0.36, 10.46, 5.55], [0.07, 4.22, 3.48], [4.22, 1.66, 6.46], [2.07, 6.94, 8.26]], "B": [[9.36, 8.16, 9.68], [3.79, 2.39, 3.87], [7.01, 1.46, 6.71], [6.71, 4.3, 1.02], [9.13, 2.17, 3.44], [4.99, 9.87, 10.34]], "O": [[2.93, 8.26, 7.39], [4.73, 8.9, 5.04], [0.81, 6.98, 7.05], [4.3, 3.85, 9.63], [3.85, 3.62, 4.5], [6.16, 6.56, 5.37], [1.47, 1.71, 0.26], [8.57, 9.23, 9.48], [8.2, 2.16, 6.7], [6.08, 4.62, 7.75], [7.33, 9.21, 4.47], [4.77, 6.38, 10.68], [3.59, 6.48, 2.32], [7.17, 1.69, 0.69], [2.17, 10.54, 8.83], [9.29, 1.91, 2.04], [3.8, 1.3, 4.78], [5.87, 2.11, 6.31], [1.27, 1.28, 5.55], [4.09, 0.33, 0.24], [3.12, 5.62, 7.88], [1.57, 9.58, 0.69], [0.63, 7.24, 4.51], [7.05, 0.18, 7.15], [6.15, 2.21, 8.98], [1.84, 9.44, 5.31], [9.94, 10.13, 4.25], [9.08, 7.82, 3.23], [3.72, 9.96, 3.09], [7.87, 4.33, 1.71], [5.48, 4.23, 1.57], [7.86, 1.88, 3.83], [2.48, 4.64, 0.91], [1.37, 4.08, 9.26], [0.08, 4.04, 1.71], [10.16, 8.28, 0.13], [1.83, 7.39, 9.87], [6.33, 10.46, 9.76], [9.9, 3.32, 10.2], [10.11, 10.44, 7.0], [8.33, 10.14, 2.18], [8.95, 7.16, 5.8], [6.96, 8.24, 7.42], [6.83, 4.38, 10.29], [3.2, 6.53, 5.14], [9.46, 7.1, 8.89], [1.69, 5.0, 3.4], [4.44, 9.28, 9.13], [9.55, 5.33, 4.06], [5.22, 8.99, 0.68], [9.54, 4.84, 7.47], [1.37, 4.02, 5.78], [2.88, 2.64, 7.29], [8.57, 1.11, 9.2], [5.59, 7.73, 2.94], [10.1, 2.77, 4.15], [3.72, 2.13, 2.56], [3.84, 10.66, 6.82], [0.1, 2.41, 7.6], [1.12, 6.97, 1.62], [5.92, 0.3, 2.7]], "Si": [[2.16, 5.82, 2.04], [1.06, 8.06, 0.4], [9.8, 6.89, 4.34], [5.92, 3.81, 9.09], [1.32, 2.55, 6.48], [3.3, 9.73, 8.05], [7.08, 1.24, 9.86], [8.73, 9.38, 3.54]], "Sr": [[7.48, 4.23, 5.64], [5.24, 6.85, 8.27], [9.95, 0.1, 0.41]]}}, "density": {"method": "The volume that VASP's r²SCAN+rVV10 gave after the learned potential's quench.", "known_error": "It was 4% from the measured density (root mean square) in 45 oxide glasses and dense films.", "g_per_cm3": 2.88}, "thermal_conductivity": {"method": "Calculated by the harmonic theory of Allen and Feldman, in r²SCAN+rVV10 without spin, by our plane-wave PAW DFT code. That relaxed the cell's atoms again at its volume, to 0.003 eV/Å, and found its force constants by perturbation theory, at 500 eV and Γ. They were interpolated to 4×4×4 wavevectors, with the long-ranged forces of the Born charges. A mode's diffusivity sums its couplings to the others by the heat flux, and we gave that sum's delta function a Gaussian's standard deviation of 1.5 meV, which is four spacings of the lower half of the modes. The modes have Bose–Einstein statistics, and the structure is frozen at every temperature. Anharmonicity, the long free paths of sound waves, any electrons' heat and a film's interfaces are left out.", "known_error": "It usually reads low, and it failed its check on films. For about 55 bulk oxide glasses at room temperature, it gave a median 0.8 of the measured value, and 0.65 to 1.1 for eight in ten. About a quarter of those were measured as diffusivities, which we multiplied by our own heat capacities. For 19 oxide and nitride films the median was 0.8 too, but that range was 0.5 to 1.6, and it predicted the changes between one laboratory's films no better than assuming none. In–Zn and In–Ga–Zn oxides read 0.45 to 0.75, and no oxide of Hf or Zr could be checked. Other temperatures are nearly unchecked, and the cold values can be much lower still, as Si₃N₄'s was at 100 K.", "cautions": ["Some of these results are doubtful; see the notes after them."], "at_300_k_w_per_m_k": 0.931, "along_x_y_and_z_at_300_k_w_per_m_k": [0.992, 0.929, 0.871], "by_temperature_w_per_m_k": {"100 K": 0.425, "150 K": 0.614, "200 K": 0.753, "250 K": 0.855, "300 K": 0.931, "400 K": 1.03, "500 K": 1.09, "600 K": 1.13}, "notes_on_the_results": {"cautions": ["In this cell, some interpolated modes away from Γ are imaginary, and are left out."]}}, "dielectric_response": {"method": "Perturbation theory in r²SCAN+rVV10 by our DFT code, on a shifted 2×2×2 mesh, with the ions' part from the harmonic modes at Γ. One soft mode can dominate that part in a cell.", "known_error": "These weren't themselves checked against measurements. In 356 oxide cells both constants were a median 2% above those of a method in VASP, whose static constant erred by about 25% against measured oxides. That one was 1.6 to 1.8 times too high for five of nine films with much La or Zr, and only 0.4 to 0.6 of the four highest measured constants, those of Nb₂O₅, SrTa₂O₆, LaLuO₃ and a bismuth borate.", "electronic_dielectric_constant": 2.57, "static_dielectric_constant": 8.57, "mean_born_charges_e": {"Al": 2.7, "B": 2.18, "O": -1.72, "Si": 3.11, "Sr": 2.47}}, "run_times": ["r²SCAN+rVV10 relaxation, perturbation theory with a field and Allen–Feldman sums in our DFT code (100 atoms): 363 s on 16 vCPUs (AMD EPYC)."]}